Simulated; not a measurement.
{"material": "amorphous La₀.₉Ca₀.₁O₁.₄₅ on GaN", "family": "amorphous insulators on GaN and silicon carbide", "design": {"channel": "GaN", "host": "La", "guest": "Ca", "share": 0.1, "nitrogen": 0}, "what": "one periodic stack of amorphous La₀.₉Ca₀.₁O₁.₄₅ and GaN(0001), with two interfaces", "formula": "Ca4Ga120La36H18N120O67", "method": "Quenched from the melt with the learned potential PET-MAD, and partly relaxed in r²SCAN with the channel's inner planes held. The barriers use this stack's line-up, HSE06 edges for the channel, and dielectric-dependent PBE0 edges for the vibrating glass. The channel is two mirrored halves, whose backs are capped with hydrogen and face each other across a gap.", "check_against_measurements": {"summary": "Barriers for holes were compared with 18 photoemission values from three groups, mostly of simple oxides on GaN. A change of insulator within one group's values was 0.63 eV off, against 1.03 eV for predicting no change, but among the metal oxides alone it was hardly better than predicting no change. Barriers for electrons failed the same check (1.6 eV off, no better than no change), and oxynitrides, the interface's own dipole and the other properties are unchecked.", "properties": {"barrier for holes": {"bar": "missed, with an error in a change of 0.63 eV, where 0.5 was allowed and predicting no change gives 1.03", "least_change_taken_as_resolved": "0.65 eV"}}, "failed": {"barrier for electrons": "an error in a change of 1.63 eV, against a bar of 0.50 and 1.60 for predicting no change"}}, "known_limit": "Against 12 measured cases on GaN and SiC, ten of this method's conduction edges were within about 0.8 eV, as often high as low. MgO's was about 3 eV too low, and that of an oxide of Al and Ti 1.5 eV too high. So a change in the barrier for electrons between insulators was no better than predicting none.", "caveats": ["By our own rule, a cell is partly crystallised if its cations' strongest Bragg peak is over half a perfect crystal's. Glassy ones have 0.15 to 0.4 of it, and some lie between.", "The hybrid's gaps of these glasses can miss those of real films by about 2 eV either way. Silica's is 9.9 eV against a measured 8.9 (Afanas'ev and Stesmans, 2000), and MgO's barriers on GaN are 2.3 eV for holes and 0.1 for electrons, against a measured 1.2 and 2.8 (Supardan and colleagues, 2019)."], "against_photoemission": "This very pair wasn't compared. In the check's La₂O₃ on GaN, the barrier for holes is 0.97 eV below one group's measured value. This design may miss by another amount.", "quench_ps": 13.8, "partly_crystallised": false, "strongest_bragg_peak_of_the_cations": 0.28, "barriers_ev": {"electrons": 0.711, "holes": 0.899}, "r2scan_gap_at_one_k_point_ev": 2.415, "largest_force_left_ev_angstrom": 0.196, "structure_from_learned_potential": {"lattice_angstrom": [[9.567, 5.524, 0.0], [-9.567, 5.524, 0.0], [0.0, 0.0, 49.071]], "sites_fractional": [["Ga", 0.0102, 0.5001, 0.5701], ["Ga", 0.1735, 0.8352, 0.5728], ["Ga", 0.0012, 0.9933, 0.5744], ["Ga", 0.16, 0.3249, 0.5725], ["Ga", 0.34, 0.6611, 0.5739], ["Ga", 0.3331, 0.1692, 0.5733], ["Ga", 0.5096, 0.5022, 0.5716], ["Ga", 0.6733, 0.8389, 0.5715], ["Ga", 0.4999, 0.996, 0.5727], ["Ga", 0.6659, 0.3299, 0.5624], ["Ga", 0.8421, 0.6629, 0.5728], ["Ga", 0.8327, 0.1731, 0.5711], ["N", 0.1767, 0.6697, 0.5591], ["N", 0.3374, 0.0044, 0.5596], ["N", 0.1647, 0.1606, 0.5595], ["N", 0.3349, 0.4926, 0.56], ["N", 0.5019, 0.8305, 0.5592], ["N", 0.5, 0.3326, 0.5578], ["N", 0.6761, 0.6702, 0.5594], ["N", 0.84, 0.0063, 0.5596], ["N", 0.6629, 0.1614, 0.5573], ["N", 0.837, 0.4963, 0.5581], ["N", 0.0037, 0.8303, 0.5594], ["N", 0.0016, 0.3316, 0.5573], ["Ga", 0.1693, 0.6683, 0.5192], ["Ga", 0.3338, 0.0008, 0.5196], ["Ga", 0.1658, 0.1654, 0.5196], ["Ga", 0.3327, 0.4991, 0.5196], ["Ga", 0.4996, 0.8323, 0.5193], ["Ga", 0.4969, 0.3329, 0.5177], ["Ga", 0.6683, 0.6676, 0.5192], ["Ga", 0.8352, 0.0009, 0.5194], ["Ga", 0.6661, 0.1632, 0.5174], ["Ga", 0.8361, 0.5023, 0.5177], ["Ga", 0.001, 0.8339, 0.5195], ["Ga", 0.0006, 0.3328, 0.5183], ["N", 0.0, 0.5, 0.5058], ["N", 0.1667, 0.8333, 0.5058], ["N", 0.0, 0.0, 0.5058], ["N", 0.1667, 0.3333, 0.5058], ["N", 0.3333, 0.6667, 0.5058], ["N", 0.3333, 0.1667, 0.5058], ["N", 0.5, 0.5, 0.5058], ["N", 0.6667, 0.8333, 0.5058], ["N", 0.5, 0.0, 0.5058], ["N", 0.6667, 0.3333, 0.5058], ["N", 0.8333, 0.6667, 0.5058], ["N", 0.8333, 0.1667, 0.5058], ["Ga", 0.0, 0.5, 0.4659], ["Ga", 0.1667, 0.8333, 0.4659], ["Ga", 0.0, 0.0, 0.4659], ["Ga", 0.1667, 0.3333, 0.4659], ["Ga", 0.3333, 0.6667, 0.4659], ["Ga", 0.3333, 0.1667, 0.4659], ["Ga", 0.5, 0.5, 0.4659], ["Ga", 0.6667, 0.8333, 0.4659], ["Ga", 0.5, 0.0, 0.4659], ["Ga", 0.6667, 0.3333, 0.4659], ["Ga", 0.8333, 0.6667, 0.4659], ["Ga", 0.8333, 0.1667, 0.4659], ["N", 0.1667, 0.6667, 0.4529], ["N", 0.3333, 1.0, 0.4529], ["N", 0.1667, 0.1667, 0.4529], ["N", 0.3333, 0.5, 0.4529], ["N", 0.5, 0.8333, 0.4529], ["N", 0.5, 0.3333, 0.4529], ["N", 0.6667, 0.6667, 0.4529], ["N", 0.8333, 1.0, 0.4529], ["N", 0.6667, 0.1667, 0.4529], ["N", 0.8333, 0.5, 0.4529], ["N", 0.0, 0.8333, 0.4529], ["N", 1.0, 0.3333, 0.4529], ["Ga", 0.1667, 0.6667, 0.413], ["Ga", 0.3333, 1.0, 0.413], ["Ga", 0.1667, 0.1667, 0.413], ["Ga", 0.3333, 0.5, 0.413], ["Ga", 0.5, 0.8333, 0.413], ["Ga", 0.5, 0.3333, 0.413], ["Ga", 0.6667, 0.6667, 0.413], ["Ga", 0.8333, 1.0, 0.413], ["Ga", 0.6667, 0.1667, 0.413], ["Ga", 0.8333, 0.5, 0.413], ["Ga", 0.0, 0.8333, 0.413], ["Ga", 1.0, 0.3333, 0.413], ["N", 0.0, 0.5, 0.4], ["N", 0.1667, 0.8333, 0.4], ["N", 0.0, 0.0, 0.4], ["N", 0.1667, 0.3333, 0.4], ["N", 0.3333, 0.6667, 0.4], ["N", 0.3333, 0.1667, 0.4], ["N", 0.5, 0.5, 0.4], ["N", 0.6667, 0.8333, 0.4], ["N", 0.5, 0.0, 0.4], ["N", 0.6667, 0.3333, 0.4], ["N", 0.8333, 0.6667, 0.4], ["N", 0.8333, 0.1667, 0.4], ["Ga", 0.0, 0.5, 0.3601], ["Ga", 0.1667, 0.8333, 0.3601], ["Ga", 0.0, 0.0, 0.3601], ["Ga", 0.1667, 0.3333, 0.3601], ["Ga", 0.3333, 0.6667, 0.3601], ["Ga", 0.3333, 0.1667, 0.3601], ["Ga", 0.5, 0.5, 0.3601], ["Ga", 0.6667, 0.8333, 0.3601], ["Ga", 0.5, 0.0, 0.3601], ["Ga", 0.6667, 0.3333, 0.3601], ["Ga", 0.8333, 0.6667, 0.3601], ["Ga", 0.8333, 0.1667, 0.3601], ["N", 0.1667, 0.6667, 0.347], ["N", 0.3333, 1.0, 0.347], ["N", 0.1667, 0.1667, 0.347], ["N", 0.3333, 0.5, 0.347], ["N", 0.5, 0.8333, 0.347], ["N", 0.5, 0.3333, 0.347], ["N", 0.6667, 0.6667, 0.347], ["N", 0.8333, 1.0, 0.347], ["N", 0.6667, 0.1667, 0.347], ["N", 0.8333, 0.5, 0.347], ["N", 0.0, 0.8333, 0.347], ["N", 1.0, 0.3333, 0.347], ["H", 0.3333, 1.0, 0.3262], ["H", 0.1667, 0.1667, 0.3262], ["H", 0.3333, 0.5, 0.3262], ["H", 0.5, 0.8333, 0.3262], ["H", 0.6667, 0.6667, 0.3262], ["H", 0.6667, 0.1667, 0.3262], ["H", 0.8333, 0.5, 0.3262], ["H", 0.0, 0.8333, 0.3262], ["H", 1.0, 0.3333, 0.3262], ["Ga", 0.0068, 0.5023, 0.9993], ["Ga", 0.1645, 0.8271, 0.9976], ["Ga", 0.981, 0.9801, 0.0019], ["Ga", 0.1657, 0.3307, 0.9953], ["Ga", 0.3478, 0.6661, 0.9972], ["Ga", 0.3263, 0.1582, 0.9984], ["Ga", 0.5109, 0.496, 0.0006], ["Ga", 0.6652, 0.8348, 0.0099], ["Ga", 0.5023, 0.001, 0.0008], ["Ga", 0.6651, 0.3443, 0.0027], ["Ga", 0.8196, 0.6515, 0.0012], ["Ga", 0.833, 0.1671, 0.9997], ["N", 0.1778, 0.6663, 0.0113], ["N", 0.3304, 0.9949, 0.0124], ["N", 0.1556, 0.1571, 0.0105], ["N", 0.3372, 0.4924, 0.0107], ["N", 0.4981, 0.8333, 0.0149], ["N", 0.4901, 0.3228, 0.0141], ["N", 0.6651, 0.668, 0.0149], ["N", 0.8295, 0.0027, 0.0158], ["N", 0.6683, 0.1742, 0.0123], ["N", 0.839, 0.4986, 0.0142], ["N", 0.993, 0.818, 0.0129], ["N", 0.0031, 0.3328, 0.0118], ["Ga", 0.1687, 0.6673, 0.0517], ["Ga", 0.3322, 0.9994, 0.0523], ["Ga", 0.166, 0.1669, 0.0516], ["Ga", 0.3328, 0.4985, 0.0516], ["Ga", 0.4965, 0.8327, 0.0544], ["Ga", 0.4978, 0.331, 0.0537], ["Ga", 0.6666, 0.6649, 0.0549], ["Ga", 0.8352, 0.0028, 0.055], ["Ga", 0.6673, 0.1675, 0.0528], ["Ga", 0.8352, 0.4999, 0.0538], ["Ga", 0.0003, 0.8311, 0.0528], ["Ga", 0.0015, 0.3338, 0.052], ["N", 0.0, 0.5, 0.066], ["N", 0.1667, 0.8333, 0.066], ["N", 0.0, 0.0, 0.066], ["N", 0.1667, 0.3333, 0.066], ["N", 0.3333, 0.6667, 0.066], ["N", 0.3333, 0.1667, 0.066], ["N", 0.5, 0.5, 0.066], ["N", 0.6667, 0.8333, 0.066], ["N", 0.5, 0.0, 0.066], ["N", 0.6667, 0.3333, 0.066], ["N", 0.8333, 0.6667, 0.066], ["N", 0.8333, 0.1667, 0.066], ["Ga", 0.0, 0.5, 0.1059], ["Ga", 0.1667, 0.8333, 0.1059], ["Ga", 0.0, 0.0, 0.1059], ["Ga", 0.1667, 0.3333, 0.1059], ["Ga", 0.3333, 0.6667, 0.1059], ["Ga", 0.3333, 0.1667, 0.1059], ["Ga", 0.5, 0.5, 0.1059], ["Ga", 0.6667, 0.8333, 0.1059], ["Ga", 0.5, 0.0, 0.1059], ["Ga", 0.6667, 0.3333, 0.1059], ["Ga", 0.8333, 0.6667, 0.1059], ["Ga", 0.8333, 0.1667, 0.1059], ["N", 0.1667, 0.6667, 0.1189], ["N", 0.3333, 1.0, 0.1189], ["N", 0.1667, 0.1667, 0.1189], ["N", 0.3333, 0.5, 0.1189], ["N", 0.5, 0.8333, 0.1189], ["N", 0.5, 0.3333, 0.1189], ["N", 0.6667, 0.6667, 0.1189], ["N", 0.8333, 1.0, 0.1189], ["N", 0.6667, 0.1667, 0.1189], ["N", 0.8333, 0.5, 0.1189], ["N", 0.0, 0.8333, 0.1189], ["N", 1.0, 0.3333, 0.1189], ["Ga", 0.1667, 0.6667, 0.1588], ["Ga", 0.3333, 1.0, 0.1588], ["Ga", 0.1667, 0.1667, 0.1588], ["Ga", 0.3333, 0.5, 0.1588], ["Ga", 0.5, 0.8333, 0.1588], ["Ga", 0.5, 0.3333, 0.1588], ["Ga", 0.6667, 0.6667, 0.1588], ["Ga", 0.8333, 1.0, 0.1588], ["Ga", 0.6667, 0.1667, 0.1588], ["Ga", 0.8333, 0.5, 0.1588], ["Ga", 0.0, 0.8333, 0.1588], ["Ga", 1.0, 0.3333, 0.1588], ["N", 0.0, 0.5, 0.1718], ["N", 0.1667, 0.8333, 0.1718], ["N", 0.0, 0.0, 0.1718], ["N", 0.1667, 0.3333, 0.1718], ["N", 0.3333, 0.6667, 0.1718], ["N", 0.3333, 0.1667, 0.1718], ["N", 0.5, 0.5, 0.1718], ["N", 0.6667, 0.8333, 0.1718], ["N", 0.5, 0.0, 0.1718], ["N", 0.6667, 0.3333, 0.1718], ["N", 0.8333, 0.6667, 0.1718], ["N", 0.8333, 0.1667, 0.1718], ["Ga", 0.0, 0.5, 0.2117], ["Ga", 0.1667, 0.8333, 0.2117], ["Ga", 0.0, 0.0, 0.2117], ["Ga", 0.1667, 0.3333, 0.2117], ["Ga", 0.3333, 0.6667, 0.2117], ["Ga", 0.3333, 0.1667, 0.2117], ["Ga", 0.5, 0.5, 0.2117], ["Ga", 0.6667, 0.8333, 0.2117], ["Ga", 0.5, 0.0, 0.2117], ["Ga", 0.6667, 0.3333, 0.2117], ["Ga", 0.8333, 0.6667, 0.2117], ["Ga", 0.8333, 0.1667, 0.2117], ["N", 0.1667, 0.6667, 0.2248], ["N", 0.3333, 1.0, 0.2248], ["N", 0.1667, 0.1667, 0.2248], ["N", 0.3333, 0.5, 0.2248], ["N", 0.5, 0.8333, 0.2248], ["N", 0.5, 0.3333, 0.2248], ["N", 0.6667, 0.6667, 0.2248], ["N", 0.8333, 1.0, 0.2248], ["N", 0.6667, 0.1667, 0.2248], ["N", 0.8333, 0.5, 0.2248], ["N", 0.0, 0.8333, 0.2248], ["N", 1.0, 0.3333, 0.2248], ["H", 0.3333, 1.0, 0.2455], ["H", 0.1667, 0.1667, 0.2455], ["H", 0.3333, 0.5, 0.2455], ["H", 0.5, 0.8333, 0.2455], ["H", 0.6667, 0.6667, 0.2455], ["H", 0.6667, 0.1667, 0.2455], ["H", 0.8333, 0.5, 0.2455], ["H", 0.0, 0.8333, 0.2455], ["H", 1.0, 0.3333, 0.2455], ["La", 0.5807, 0.0301, 0.7551], ["O", 0.0868, 0.4715, 0.9058], ["O", 0.5082, 0.9965, 0.61], ["La", 0.3391, 0.4092, 0.6323], ["O", 0.7212, 0.6744, 0.8391], ["O", 0.1336, 0.2996, 0.61], ["O", 0.625, 0.2583, 0.6603], ["O", 0.3251, 0.1573, 0.9611], ["O", 0.9094, 0.1482, 0.7144], ["O", 0.4393, 0.577, 0.8006], ["La", 0.9303, 0.6753, 0.8207], ["La", 0.4155, 0.0912, 0.6388], ["O", 0.8147, 0.2008, 0.7761], ["O", 0.5436, 0.9485, 0.7106], ["La", 0.0307, 0.6578, 0.9261], ["O", 0.5278, 0.8928, 0.7924], ["Ca", 0.3039, 0.3868, 0.7729], ["La", 0.8368, 0.411, 0.6321], ["O", 0.6903, 0.8577, 0.6088], ["O", 0.8546, 0.6356, 0.6101], ["O", 0.8131, 0.2058, 0.6074], ["O", 0.3457, 0.2044, 0.6105], ["La", 0.9588, 0.1125, 0.7596], ["O", 0.1544, 0.9754, 0.907], ["La", 0.8673, 0.5896, 0.7023], ["La", 0.0607, 0.8567, 0.6448], ["O", 0.3152, 0.667, 0.8497], ["O", 0.4333, 0.4727, 0.8981], ["O", 0.5407, 0.5015, 0.6086], ["La", 0.3022, 0.5532, 0.9252], ["O", 0.0017, 0.6147, 0.6629], ["O", 0.8336, 0.2733, 0.8513], ["La", 0.4668, 0.5353, 0.7056], ["O", 0.1576, 0.836, 0.9604], ["O", 0.418, 0.3516, 0.7384], ["La", 0.0869, 0.8503, 0.7613], ["O", 0.9277, 0.3049, 0.6644], ["O", 0.2733, 0.7647, 0.9119], ["La", 0.3523, 0.1067, 0.8126], ["O", 0.3074, 0.9756, 0.7378], ["Ca", 0.9404, 0.3272, 0.938], ["O", 0.7342, 0.9179, 0.753], ["La", 0.3064, 0.7015, 0.8041], ["O", 0.528, 0.9876, 0.9648], ["La", 0.2931, 0.2165, 0.8814], ["La", 0.6923, 0.7937, 0.7948], ["La", 0.0378, 0.1132, 0.8272], ["O", 0.8226, 0.5431, 0.7823], ["O", 0.1102, 0.3593, 0.7512], ["La", 0.4781, 0.5345, 0.8472], ["O", 0.5841, 0.0018, 0.9094], ["O", 0.0547, 0.6614, 0.7329], ["Ca", 0.628, 0.3944, 0.7565], ["O", 0.4752, 0.2197, 0.9056], ["O", 0.1573, 0.3333, 0.9569], ["La", 0.7142, 0.6937, 0.6326], ["O", 0.357, 0.6426, 0.6117], ["O", 0.7409, 0.9817, 0.6657], ["O", 0.898, 0.0056, 0.9104], ["O", 0.5127, 0.6163, 0.6609], ["La", 0.2778, 0.8452, 0.8691], ["La", 0.3719, 0.9954, 0.9361], ["La", 0.794, 0.8901, 0.7063], ["O", 0.0375, 0.6953, 0.8665], ["La", 0.0925, 0.3766, 0.7018], ["O", 0.1443, 0.0185, 0.8504], ["O", 0.2989, 0.597, 0.7116], ["O", 0.8622, 0.7764, 0.6735], ["O", 0.4239, 0.3068, 0.8425], ["La", 0.2966, 0.8041, 0.7053], ["O", 0.1808, 0.1685, 0.7893], ["Ca", 0.1825, 0.6597, 0.6308], ["O", 0.1903, 0.8453, 0.61], ["La", 0.653, 0.1955, 0.8856], ["O", 0.7773, 0.3791, 0.917], ["O", 0.7726, 0.364, 0.7254], ["La", 0.93, 0.8519, 0.8842], ["O", 0.2047, 0.8499, 0.8031], ["La", 0.2585, 0.1366, 0.7127], ["O", 0.8239, 0.675, 0.9145], ["O", 0.545, 0.1903, 0.7844], ["La", 0.6887, 0.1256, 0.8181], ["La", 0.9503, 0.4423, 0.7663], ["O", 0.8, 0.997, 0.8205], ["O", 0.2364, 0.0277, 0.6732], ["La", 0.6915, 0.9384, 0.9405], ["La", 0.063, 0.4534, 0.8584], ["O", 0.4216, 0.6733, 0.9628], ["O", 0.1613, 0.3109, 0.8551], ["O", 0.8314, 0.1384, 0.9629], ["O", 0.4753, 0.0511, 0.8468], ["La", 0.0858, 0.0811, 0.9429], ["O", 0.6989, 0.6335, 0.7216], ["O", 0.0229, 0.4965, 0.6066], ["O", 0.9982, 0.515, 0.9625], ["O", 0.3334, 0.8394, 0.6598], ["La", 0.7219, 0.1716, 0.691], ["La", 0.629, 0.4586, 0.9255], ["O", 0.2597, 0.3307, 0.6845], ["O", 0.0328, 0.981, 0.7301], ["O", 0.0637, 0.5355, 0.8088], ["O", 0.9342, 0.8616, 0.7939], ["La", 0.9207, 0.1231, 0.6326], ["La", 0.5244, 0.8407, 0.6407], ["O", 0.6607, 0.5001, 0.9757], ["O", 0.9876, 0.9673, 0.6125], ["O", 0.9085, 0.9233, 0.9673]]}, "structure_after_r2scan": {"lattice_angstrom": [[9.567, 5.524, 0.0], [-9.567, 5.524, 0.0], [0.0, 0.0, 49.071]], "sites_fractional": [["Ga", 0.0095, 0.5018, 0.5701], ["Ga", 0.1703, 0.8363, 0.5723], ["Ga", 0.9989, 0.9968, 0.5743], ["Ga", 0.1598, 0.3272, 0.5727], ["Ga", 0.3375, 0.6634, 0.5741], ["Ga", 0.3311, 0.1698, 0.5737], ["Ga", 0.5082, 0.5041, 0.5719], ["Ga", 0.6705, 0.841, 0.5715], ["Ga", 0.4977, 0.9991, 0.5729], ["Ga", 0.6654, 0.3311, 0.5629], ["Ga", 0.8401, 0.6656, 0.5724], ["Ga", 0.8316, 0.175, 0.5711], ["N", 0.1754, 0.6714, 0.5587], ["N", 0.3354, 0.0059, 0.5593], ["N", 0.1638, 0.1629, 0.5594], ["N", 0.3342, 0.4953, 0.5601], ["N", 0.4995, 0.8329, 0.5593], ["N", 0.4995, 0.3343, 0.5582], ["N", 0.6741, 0.6724, 0.5593], ["N", 0.8377, 0.008, 0.5594], ["N", 0.662, 0.1627, 0.5571], ["N", 0.8363, 0.4981, 0.5581], ["N", 0.0015, 0.8334, 0.5591], ["N", 0.0013, 0.3335, 0.5573], ["Ga", 0.1694, 0.6686, 0.5193], ["Ga", 0.3337, 0.0011, 0.5197], ["Ga", 0.1656, 0.1657, 0.5198], ["Ga", 0.3326, 0.4994, 0.5199], ["Ga", 0.4991, 0.8327, 0.5195], ["Ga", 0.4968, 0.333, 0.5181], ["Ga", 0.668, 0.6679, 0.5194], ["Ga", 0.8349, 0.0012, 0.5195], ["Ga", 0.6658, 0.1634, 0.5176], ["Ga", 0.836, 0.5023, 0.5179], ["Ga", 0.0008, 0.8344, 0.5195], ["Ga", 0.0008, 0.3331, 0.5184], ["N", 0.0, 0.5, 0.5058], ["N", 0.1667, 0.8333, 0.5058], ["N", 0.0, 0.0, 0.5058], ["N", 0.1667, 0.3333, 0.5058], ["N", 0.3333, 0.6667, 0.5058], ["N", 0.3333, 0.1667, 0.5058], ["N", 0.5, 0.5, 0.5058], ["N", 0.6667, 0.8333, 0.5058], ["N", 0.5, 0.0, 0.5058], ["N", 0.6667, 0.3333, 0.5058], ["N", 0.8333, 0.6667, 0.5058], ["N", 0.8333, 0.1667, 0.5058], ["Ga", 0.0, 0.5, 0.4659], ["Ga", 0.1667, 0.8333, 0.4659], ["Ga", 0.0, 0.0, 0.4659], ["Ga", 0.1667, 0.3333, 0.4659], ["Ga", 0.3333, 0.6667, 0.4659], ["Ga", 0.3333, 0.1667, 0.4659], ["Ga", 0.5, 0.5, 0.4659], ["Ga", 0.6667, 0.8333, 0.4659], ["Ga", 0.5, 0.0, 0.4659], ["Ga", 0.6667, 0.3333, 0.4659], ["Ga", 0.8333, 0.6667, 0.4659], ["Ga", 0.8333, 0.1667, 0.4659], ["N", 0.1667, 0.6667, 0.4529], ["N", 0.3333, 1.0, 0.4529], ["N", 0.1667, 0.1667, 0.4529], ["N", 0.3333, 0.5, 0.4529], ["N", 0.5, 0.8333, 0.4529], ["N", 0.5, 0.3333, 0.4529], ["N", 0.6667, 0.6667, 0.4529], ["N", 0.8333, 1.0, 0.4529], ["N", 0.6667, 0.1667, 0.4529], ["N", 0.8333, 0.5, 0.4529], ["N", 0.0, 0.8333, 0.4529], ["N", 1.0, 0.3333, 0.4529], ["Ga", 0.1667, 0.6667, 0.413], ["Ga", 0.3333, 1.0, 0.413], ["Ga", 0.1667, 0.1667, 0.413], ["Ga", 0.3333, 0.5, 0.413], ["Ga", 0.5, 0.8333, 0.413], ["Ga", 0.5, 0.3333, 0.413], ["Ga", 0.6667, 0.6667, 0.413], ["Ga", 0.8333, 1.0, 0.413], ["Ga", 0.6667, 0.1667, 0.413], ["Ga", 0.8333, 0.5, 0.413], ["Ga", 0.0, 0.8333, 0.413], ["Ga", 1.0, 0.3333, 0.413], ["N", 0.0, 0.5, 0.4], ["N", 0.1667, 0.8333, 0.4], ["N", 0.0, 0.0, 0.4], ["N", 0.1667, 0.3333, 0.4], ["N", 0.3333, 0.6667, 0.4], ["N", 0.3333, 0.1667, 0.4], ["N", 0.5, 0.5, 0.4], ["N", 0.6667, 0.8333, 0.4], ["N", 0.5, 0.0, 0.4], ["N", 0.6667, 0.3333, 0.4], ["N", 0.8333, 0.6667, 0.4], ["N", 0.8333, 0.1667, 0.4], ["Ga", 0.0, 0.5, 0.3601], ["Ga", 0.1667, 0.8333, 0.3601], ["Ga", 0.0, 0.0, 0.3601], ["Ga", 0.1667, 0.3333, 0.3601], ["Ga", 0.3333, 0.6667, 0.3601], ["Ga", 0.3333, 0.1667, 0.3601], ["Ga", 0.5, 0.5, 0.3601], ["Ga", 0.6667, 0.8333, 0.3601], ["Ga", 0.5, 0.0, 0.3601], ["Ga", 0.6667, 0.3333, 0.3601], ["Ga", 0.8333, 0.6667, 0.3601], ["Ga", 0.8333, 0.1667, 0.3601], ["N", 0.1667, 0.6667, 0.347], ["N", 0.3333, 1.0, 0.347], ["N", 0.1667, 0.1667, 0.347], ["N", 0.3333, 0.5, 0.347], ["N", 0.5, 0.8333, 0.347], ["N", 0.5, 0.3333, 0.347], ["N", 0.6667, 0.6667, 0.347], ["N", 0.8333, 1.0, 0.347], ["N", 0.6667, 0.1667, 0.347], ["N", 0.8333, 0.5, 0.347], ["N", 0.0, 0.8333, 0.347], ["N", 1.0, 0.3333, 0.347], ["H", 0.3333, 1.0, 0.3262], ["H", 0.1667, 0.1667, 0.3262], ["H", 0.3333, 0.5, 0.3262], ["H", 0.5, 0.8333, 0.3262], ["H", 0.6667, 0.6667, 0.3262], ["H", 0.6667, 0.1667, 0.3262], ["H", 0.8333, 0.5, 0.3262], ["H", 0.0, 0.8333, 0.3262], ["H", 1.0, 0.3333, 0.3262], ["Ga", 0.0045, 0.5055, 0.9989], ["Ga", 0.1599, 0.8305, 0.9979], ["Ga", 0.9755, 0.9783, 0.0054], ["Ga", 0.1591, 0.3297, 0.9949], ["Ga", 0.3508, 0.6729, 0.9966], ["Ga", 0.3223, 0.1618, 0.9987], ["Ga", 0.5081, 0.4956, 0.0012], ["Ga", 0.685, 0.8403, 0.0025], ["Ga", 0.4995, 0.0049, 0.0002], ["Ga", 0.6621, 0.3491, 0.0018], ["Ga", 0.8198, 0.6639, 0.0004], ["Ga", 0.8292, 0.1663, 0.9995], ["N", 0.1779, 0.6705, 0.0108], ["N", 0.3275, 0.9971, 0.0124], ["N", 0.1507, 0.158, 0.0109], ["N", 0.3338, 0.4945, 0.0097], ["N", 0.5115, 0.84, 0.0121], ["N", 0.4871, 0.3231, 0.0149], ["N", 0.6609, 0.6663, 0.0154], ["N", 0.8305, 0.0105, 0.0173], ["N", 0.6663, 0.178, 0.0117], ["N", 0.8371, 0.5056, 0.0131], ["N", 0.9941, 0.8218, 0.0147], ["N", 0.9991, 0.3352, 0.0116], ["Ga", 0.1689, 0.6678, 0.0514], ["Ga", 0.3319, 0.9996, 0.0521], ["Ga", 0.1651, 0.1672, 0.0518], ["Ga", 0.3325, 0.4989, 0.0513], ["Ga", 0.5011, 0.8338, 0.0523], ["Ga", 0.4979, 0.3313, 0.0538], ["Ga", 0.6663, 0.6667, 0.0543], ["Ga", 0.8324, 0.0017, 0.0553], ["Ga", 0.6671, 0.1682, 0.0523], ["Ga", 0.8348, 0.5011, 0.053], ["Ga", 0.0001, 0.8307, 0.0538], ["Ga", 0.0003, 0.3333, 0.0517], ["N", 0.0, 0.5, 0.066], ["N", 0.1667, 0.8333, 0.066], ["N", 0.0, 0.0, 0.066], ["N", 0.1667, 0.3333, 0.066], ["N", 0.3333, 0.6667, 0.066], ["N", 0.3333, 0.1667, 0.066], ["N", 0.5, 0.5, 0.066], ["N", 0.6667, 0.8333, 0.066], ["N", 0.5, 0.0, 0.066], ["N", 0.6667, 0.3333, 0.066], ["N", 0.8333, 0.6667, 0.066], ["N", 0.8333, 0.1667, 0.066], ["Ga", 0.0, 0.5, 0.1059], ["Ga", 0.1667, 0.8333, 0.1059], ["Ga", 0.0, 0.0, 0.1059], ["Ga", 0.1667, 0.3333, 0.1059], ["Ga", 0.3333, 0.6667, 0.1059], ["Ga", 0.3333, 0.1667, 0.1059], ["Ga", 0.5, 0.5, 0.1059], ["Ga", 0.6667, 0.8333, 0.1059], ["Ga", 0.5, 0.0, 0.1059], ["Ga", 0.6667, 0.3333, 0.1059], ["Ga", 0.8333, 0.6667, 0.1059], ["Ga", 0.8333, 0.1667, 0.1059], ["N", 0.1667, 0.6667, 0.1189], ["N", 0.3333, 1.0, 0.1189], ["N", 0.1667, 0.1667, 0.1189], ["N", 0.3333, 0.5, 0.1189], ["N", 0.5, 0.8333, 0.1189], ["N", 0.5, 0.3333, 0.1189], ["N", 0.6667, 0.6667, 0.1189], ["N", 0.8333, 1.0, 0.1189], ["N", 0.6667, 0.1667, 0.1189], ["N", 0.8333, 0.5, 0.1189], ["N", 0.0, 0.8333, 0.1189], ["N", 1.0, 0.3333, 0.1189], ["Ga", 0.1667, 0.6667, 0.1588], ["Ga", 0.3333, 1.0, 0.1588], ["Ga", 0.1667, 0.1667, 0.1588], ["Ga", 0.3333, 0.5, 0.1588], ["Ga", 0.5, 0.8333, 0.1588], ["Ga", 0.5, 0.3333, 0.1588], ["Ga", 0.6667, 0.6667, 0.1588], ["Ga", 0.8333, 1.0, 0.1588], ["Ga", 0.6667, 0.1667, 0.1588], ["Ga", 0.8333, 0.5, 0.1588], ["Ga", 0.0, 0.8333, 0.1588], ["Ga", 1.0, 0.3333, 0.1588], ["N", 0.0, 0.5, 0.1718], ["N", 0.1667, 0.8333, 0.1718], ["N", 0.0, 0.0, 0.1718], ["N", 0.1667, 0.3333, 0.1718], ["N", 0.3333, 0.6667, 0.1718], ["N", 0.3333, 0.1667, 0.1718], ["N", 0.5, 0.5, 0.1718], ["N", 0.6667, 0.8333, 0.1718], ["N", 0.5, 0.0, 0.1718], ["N", 0.6667, 0.3333, 0.1718], ["N", 0.8333, 0.6667, 0.1718], ["N", 0.8333, 0.1667, 0.1718], ["Ga", 0.0, 0.5, 0.2117], ["Ga", 0.1667, 0.8333, 0.2117], ["Ga", 0.0, 0.0, 0.2117], ["Ga", 0.1667, 0.3333, 0.2117], ["Ga", 0.3333, 0.6667, 0.2117], ["Ga", 0.3333, 0.1667, 0.2117], ["Ga", 0.5, 0.5, 0.2117], ["Ga", 0.6667, 0.8333, 0.2117], ["Ga", 0.5, 0.0, 0.2117], ["Ga", 0.6667, 0.3333, 0.2117], ["Ga", 0.8333, 0.6667, 0.2117], ["Ga", 0.8333, 0.1667, 0.2117], ["N", 0.1667, 0.6667, 0.2248], ["N", 0.3333, 1.0, 0.2248], ["N", 0.1667, 0.1667, 0.2248], ["N", 0.3333, 0.5, 0.2248], ["N", 0.5, 0.8333, 0.2248], ["N", 0.5, 0.3333, 0.2248], ["N", 0.6667, 0.6667, 0.2248], ["N", 0.8333, 1.0, 0.2248], ["N", 0.6667, 0.1667, 0.2248], ["N", 0.8333, 0.5, 0.2248], ["N", 0.0, 0.8333, 0.2248], ["N", 1.0, 0.3333, 0.2248], ["H", 0.3333, 1.0, 0.2455], ["H", 0.1667, 0.1667, 0.2455], ["H", 0.3333, 0.5, 0.2455], ["H", 0.5, 0.8333, 0.2455], ["H", 0.6667, 0.6667, 0.2455], ["H", 0.6667, 0.1667, 0.2455], ["H", 0.8333, 0.5, 0.2455], ["H", 0.0, 0.8333, 0.2455], ["H", 1.0, 0.3333, 0.2455], ["La", 0.5459, 0.0488, 0.7542], ["O", 0.047, 0.462, 0.9058], ["O", 0.5049, 0.0098, 0.61], ["La", 0.3375, 0.4246, 0.6331], ["O", 0.7164, 0.7095, 0.8451], ["O", 0.1343, 0.3072, 0.61], ["O", 0.6291, 0.2884, 0.659], ["O", 0.3115, 0.1721, 0.9619], ["O", 0.9049, 0.183, 0.7141], ["O", 0.4298, 0.6007, 0.8017], ["La", 0.9193, 0.6926, 0.8211], ["La", 0.421, 0.1086, 0.6403], ["O", 0.79, 0.2363, 0.7724], ["O", 0.519, 0.9953, 0.7086], ["La", 0.9982, 0.651, 0.9262], ["O", 0.5002, 0.9058, 0.7909], ["Ca", 0.2889, 0.4031, 0.7751], ["La", 0.837, 0.4279, 0.6316], ["O", 0.6802, 0.8607, 0.6087], ["O", 0.8494, 0.6416, 0.6095], ["O", 0.8133, 0.2142, 0.607], ["O", 0.3403, 0.2044, 0.6107], ["La", 0.9367, 0.1455, 0.7598], ["O", 0.1102, 0.9936, 0.9106], ["La", 0.8549, 0.6153, 0.7012], ["La", 0.0683, 0.8803, 0.6442], ["O", 0.2918, 0.6745, 0.8502], ["O", 0.3981, 0.4836, 0.8985], ["O", 0.5367, 0.5086, 0.6089], ["La", 0.259, 0.542, 0.9271], ["O", 0.9992, 0.6386, 0.663], ["O", 0.7939, 0.2998, 0.8509], ["La", 0.456, 0.5661, 0.7063], ["O", 0.1212, 0.8402, 0.9617], ["O", 0.408, 0.3833, 0.7392], ["La", 0.0683, 0.8773, 0.7617], ["O", 0.9288, 0.3289, 0.6635], ["O", 0.2327, 0.7631, 0.9133], ["La", 0.3316, 0.1224, 0.8144], ["O", 0.2912, 0.0024, 0.7395], ["Ca", 0.8993, 0.3166, 0.9381], ["O", 0.7126, 0.9429, 0.7507], ["La", 0.285, 0.7161, 0.8048], ["O", 0.4986, 0.0046, 0.9633], ["La", 0.2528, 0.2276, 0.8817], ["La", 0.6695, 0.8167, 0.7911], ["La", 0.0082, 0.097, 0.826], ["O", 0.8063, 0.5688, 0.7822], ["O", 0.1045, 0.3935, 0.7523], ["La", 0.4689, 0.5612, 0.8488], ["O", 0.5231, 0.9889, 0.9057], ["O", 0.0394, 0.6914, 0.732], ["Ca", 0.6135, 0.4141, 0.7575], ["O", 0.438, 0.2234, 0.9044], ["O", 0.1318, 0.322, 0.9567], ["La", 0.7156, 0.7059, 0.6327], ["O", 0.3515, 0.6492, 0.6119], ["O", 0.7305, 0.0058, 0.6661], ["O", 0.8359, 0.9781, 0.9135], ["O", 0.5142, 0.633, 0.6609], ["La", 0.2615, 0.8524, 0.8704], ["La", 0.3273, 0.0066, 0.9359], ["La", 0.7955, 0.9184, 0.7057], ["O", 0.0154, 0.7035, 0.8682], ["La", 0.088, 0.4113, 0.7011], ["O", 0.1346, 0.0239, 0.8515], ["O", 0.2913, 0.6358, 0.7071], ["O", 0.8697, 0.8123, 0.6721], ["O", 0.3959, 0.3295, 0.8431], ["La", 0.2761, 0.8398, 0.7029], ["O", 0.1579, 0.1797, 0.7889], ["Ca", 0.1784, 0.6692, 0.6317], ["O", 0.1796, 0.846, 0.6091], ["La", 0.6146, 0.1992, 0.8845], ["O", 0.7355, 0.3648, 0.92], ["O", 0.7597, 0.3961, 0.7243], ["La", 0.8849, 0.8372, 0.8842], ["O", 0.1773, 0.8598, 0.8036], ["La", 0.2477, 0.1657, 0.7142], ["O", 0.7896, 0.6626, 0.9139], ["O", 0.5216, 0.2128, 0.7848], ["La", 0.6722, 0.1576, 0.8154], ["La", 0.939, 0.475, 0.7648], ["O", 0.787, 0.0343, 0.8121], ["O", 0.2398, 0.0446, 0.6762], ["La", 0.6202, 0.9222, 0.9385], ["La", 0.0315, 0.4557, 0.8579], ["O", 0.4132, 0.6869, 0.9606], ["O", 0.1018, 0.2905, 0.8557], ["O", 0.8155, 0.1177, 0.9629], ["O", 0.4576, 0.065, 0.8456], ["La", 0.0115, 0.0545, 0.9451], ["O", 0.6932, 0.6733, 0.7199], ["O", 0.0249, 0.5062, 0.6065], ["O", 0.9963, 0.5118, 0.9619], ["O", 0.3273, 0.8603, 0.6574], ["La", 0.7187, 0.1997, 0.6917], ["La", 0.5903, 0.4502, 0.927], ["O", 0.2543, 0.3592, 0.6843], ["O", 0.0198, 0.0116, 0.7307], ["O", 0.038, 0.5501, 0.8096], ["O", 0.9117, 0.8772, 0.7955], ["La", 0.9194, 0.1387, 0.6339], ["La", 0.5196, 0.8526, 0.6411], ["O", 0.6452, 0.4908, 0.9749], ["O", 0.9804, 0.9777, 0.6121], ["O", 0.8355, 0.8647, 0.9757]]}, "definitions": "The barrier for holes is the channel's valence edge less the insulator's, and that for electrons is the insulator's conduction edge less the channel's. By our own rule, the glass's valence edge passes over one filled level for every 20 anions, which in oxides usually puts it 0.2 to 0.7 eV under the highest, and with nitrogen can put it further. Its conduction edge passes over up to as many empty levels that are spread over fewer than ten atoms.", "run_times": ["r²SCAN and HSE06 on the channel's crystal (4 atoms): 11 s on 16 vCPUs (Intel Xeon).", "melt, quench and vibrations of the glass with PET-MAD, 6 runs (93 atoms): 1,670 to 1,795 s each on 4 vCPUs (AMD EPYC).", "r²SCAN relaxation of the glass in the DFT code, 6 runs (93 atoms): 299 to 1,258 s each on 16 vCPUs (AMD EPYC, Intel Xeon).", "levels of the glass in the DFT code, once with HSE06 and twice with dielectric-dependent PBE0, 6 runs (93 atoms): 325 to 815 s each on 16 vCPUs (AMD EPYC, Intel Xeon).", "melt and quench of the insulator on the channel with PET-MAD, 10 runs (275 atoms): 1,062 to 3,047 s each on 16 vCPUs (AMD EPYC).", "r²SCAN relaxation of the stack in the DFT code, 10 runs (365 atoms): 482 to 2,438 s each on 16 vCPUs (AMD EPYC, Intel Xeon)."]}